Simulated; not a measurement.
{"formula": "Mn3Rh13", "space_group": "Amm2", "property": "relaxed structure and formation energy", "method": {"name": "r²SCAN", "program": "dft", "known_error": "On magnetic metals in our tests, it missed measured formation enthalpies by 0.08 eV per atom and volumes by 2% on average. Its competing phases and elements may have used any of our builds. Put on one zero, their energies agreed within 0.13 meV per atom in nine of ten, but about one magnetic run in fifty ended in another state."}, "notes": ["A learned potential took the relaxation's first steps, and DFT finished it. No distortion of lower symmetry was looked for, except any that an order of spins or orbitals brings, so the crystal may be unstable against one.", "The hull is built from a list of measured and predicted phases of these elements, in the same method. Most of those were relaxed by a learned potential and then loosely by DFT, which in a few left the potential's cell as it was.", "In our tests the cohesive energies of 22 transition metals missed by 0.4 eV per atom on average, and a compound carries its elements' errors in proportion.", "The states at the Fermi level are averaged over about 0.1 eV.", "A label such as Mn1 counts that element's sites, in the structure's order.", "The formation energy is relative to antiferromagnetic δ-Mn (lower in r²SCAN than its usual form) and fcc Rh.", "Our list of phases has no other structure of this formula, so none was compared.", "r²SCAN can give a metal moments that are too large, or that the real one lacks, and can choose the wrong order."], "values": {"formation_energy_eV_per_atom": -0.156, "energy_above_hull_meV_per_atom": 22, "cohesive_energy_eV_per_atom": 5.18, "band_gap_eV": 0.0, "states_at_fermi_level_per_eV_per_atom": 1.19, "unenhanced_sommerfeld_coefficient_mJ_per_K2_per_mol_of_atoms": 2.8, "density_g_per_cm3": 11.36, "volume_Å3_per_atom": 13.73, "magnetic_order": "antiferromagnetic", "kind_of_order_is_decided_in_this_method": true, "net_moment_μB_per_formula_unit": 0.0, "dimensions_of_bonding": 3, "is_polar": true, "nearest_neighbours_Å": {"Mn–Rh": 2.67, "Rh–Rh": 2.67}, "neighbours": {"Mn1": "10 Rh (4 at 2.68 and 6 at 2.69 Å) and 2 Mn at 2.73 Å [cuboctahedron]", "Mn2": "11 Rh at 2.67 to 2.71 Å and 1 Mn at 2.73 Å [cuboctahedron]", "Rh1, Rh2, Rh3 and Rh6": "10 Rh at 2.67 to 2.70 Å and 2 Mn at 2.68 to 2.71 Å [cuboctahedron]", "Rh4": "1 Mn at 2.68 Å and 11 Rh (5 at 2.68, 5 at 2.69 and 1 at 2.70 Å) [cuboctahedron]", "Rh5": "8 Rh (1 at 2.67, 4 at 2.69 and 3 at 2.70 Å) and 4 Mn (1 at 2.68 and 3 at 2.69 Å) [cuboctahedron]", "Rh7": "3 Mn (1 at 2.67 and 2 at 2.69 Å) and 9 Rh (4 at 2.68, 3 at 2.69 and 2 at 2.70 Å) [cuboctahedron]"}, "lowest_mixture_of_other_formulas": [{"formula": "MnRh7", "space_group": "Fm-3m", "share_of_atoms": 0.833, "formation_energy_eV_per_atom": -0.129, "structure_is_by_analogy": true}, {"formula": "MnRh", "space_group": "Pm-3m", "share_of_atoms": 0.167, "formation_energy_eV_per_atom": -0.42, "structure_is_from": "the Materials Project"}], "energy_above_that_mixture_meV_per_atom": 22}, "structure": {"cell": {"a": 7.634, "b": 7.553, "c": 7.619}, "sites": [["Mn", "2a", 0, 0, 0], ["Mn", "4c", 0.2516, 0, 0.2551], ["Rh", "2a", 0, 0, 0.5066], ["Rh", "2b", 0.5, 0, 0.0015], ["Rh", "2b", 0.5, 0, 0.5035], ["Rh", "4c", 0.2497, 0, 0.7535], ["Rh", "4d", 0, 0.2484, 0.2525], ["Rh", "4e", 0.5, 0.2502, 0.2541], ["Rh", "8f", 0.2505, 0.2498, 0.0036]], "relaxed_in": "r²SCAN", "before_relaxation": {"source": "a calculated one from the Alexandria database", "space_group": "Amm2", "cell": {"a": 7.674, "b": 7.597, "c": 7.686}, "sites": [["Mn", "2a", 0, 0, 0], ["Mn", "4c", 0.2553, 0, 0.2646], ["Rh", "2a", 0, 0, 0.5107], ["Rh", "2b", 0.5, 0, 0.0094], ["Rh", "2b", 0.5, 0, 0.5087], ["Rh", "4c", 0.2481, 0, 0.7601], ["Rh", "4d", 0, 0.2415, 0.2557], ["Rh", "4e", 0.5, 0.249, 0.2602], ["Rh", "8f", 0.2488, 0.2467, 0.011]]}}, "notes_on_the_results": {"notes": ["The relaxed crystal is itself among the listed phases, one from Alexandria."]}, "run_times": {"relaxation_and_ground_state": ["The learned potential PET-OMat, first guess at the structure, which DFT may not use (16 atoms): 8 s on 4 vCPUs (Intel Xeon).", "r²SCAN single point (16 atoms, 36 k-points, spin-polarised): 61 s on 4 vCPUs (Intel Xeon 6975P-C).", "r²SCAN single point (16 atoms, 150 k-points, spin-polarised, light settings): 55 s on 16 vCPUs (AMD EPYC).", "r²SCAN relaxation (16 atoms, 192 k-points, spin-polarised, 5 steps): 1.8 min on 4 vCPUs (Intel Xeon 6975P-C).", "r²SCAN single point, 15 runs (spin-polarised): from 17 s (16 atoms, 192 k-points, light settings) to 2.0 min (32 atoms, 256 k-points) on 16 vCPUs (AMD EPYC), summing to 12 min.", "r²SCAN single point, 3 runs (spin-polarised): from 55 s (16 atoms, 392 k-points) to 2.0 min (32 atoms, 128 k-points, light settings) on 16 vCPUs (AMD EPYC), summing to 4.6 min.", "r²SCAN single point (16 atoms, 256 k-points, spin-polarised, light settings): 53 s on 4 vCPUs (AMD EPYC).", "r²SCAN relaxation, 2 runs (32 atoms, spin-polarised, 5 steps): 1.8 min (100 k-points) and 2.0 min (105 k-points) on 16 vCPUs (AMD EPYC).", "r²SCAN single point with band energies (32 atoms, 256 k-points, bands at 102 k-points, spin-polarised): 3.4 min on 16 vCPUs (AMD EPYC).", "Together these used 6.9 vCPU-hours."]}}